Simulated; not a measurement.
{"formula": "CuRuTaO6", "space_group": "P4_2nm", "property": "refractive index and optical absorption", "method": {"name": "r²SCAN by independent particles, moved to HSE06's gap, without excitons, local fields, phonons or spin–orbit coupling", "program": "dft", "known_error": "We have no test on magnets, and in our tests on 54 other crystals with direct gaps over 1.2 eV, it missed the refractive index measured below the gap by 3% on average."}, "notes": ["Spin–orbit coupling, which is left out, may change the gap and this spectrum.", "The onsets share the error of HSE06's gap. In our tests on 44 magnetic insulators of 3d metals, HSE06 missed the measured gap, mostly an edge of absorption, by 0.7 eV on average, and was usually too wide.", "The remaining notes are on the crystal's structure and ground state.", "r²SCAN binds monovalent Cu in oxides too weakly against divalent Cu and the metal, by about 0.1 eV for each Cu atom in our test against measurement. So it makes Cu₂O unstable against CuO and Cu, though the real one is stable.", "The magnetic orders were compared without spin–orbit coupling, which is strong on Ru, and can change which is lowest.", "r²SCAN can choose the wrong magnetic order, or give one to a crystal that really has none."], "caution": "Some of these results are doubtful; see the notes after them.", "structure": {"cell": {"a": 4.665, "c": 8.996}, "sites": [["Cu", "2a", 0, 0, 0], ["Ru", "2a", 0, 0, 0.3338], ["Ta", "2a", 0, 0, 0.6675], ["O", "4c", 0.1909, 0.1909, 0.4984], ["O", "4c", 0.1968, 0.1968, 0.1704], ["O", "4c", 0.2045, 0.2045, 0.8273]], "relaxed_in": "r²SCAN", "starting_structure": "a calculated one from the Alexandria database"}, "values": {"refractive_index_at_long_wavelengths": 3.49, "electronic_permittivity": 12.2, "refractive_index_at_589_nm": 1.84, "refractive_index_at_589_nm_by_polarisation": {"across c": 2.13, "along c": 1.4}, "birefringence_at_long_wavelengths": 0.239, "birefringence_at_589_nm": 0.729, "abbe_number": null, "onset_of_direct_absorption_at_1_per_μm_eV": 1.63, "onset_above_band_gap_eV": 0.23, "onset_of_direct_absorption_at_10_per_μm_eV": 1.63, "direct_absorption_at_589_nm_per_μm": 41, "efficiency_of_an_ideal_solar_cell_0.5_μm_thick_by_direct_absorption_percent": 24.9}, "ground_state": {"method": "r²SCAN", "program": "dft", "energy_above_hull_meV_per_atom": 42, "magnetic_order": "antiferromagnetic"}, "notes_on_the_results": {"notes": ["Every transition is moved up by 1.43 eV, which makes the least direct gap 1.63 eV, as in HSE06. The band gap in HSE06 is 1.40 eV, and without phonons nothing is absorbed between the two.", "The transition across r²SCAN's least direct gap is weak: its Kane energy 2|p|²/m is 0.32 eV, as a mean over polarisations (0.29 across c and 0.38 along c). No transition at that point up to 3.0 eV higher has a mean Kane energy of 1 eV. But absorption is strong just above that gap, so the transition across the least direct gap doesn't describe the edge.", "Up to 9 eV, the mean ε₂, smoothed by 0.1 eV, has peaks of 34 at 1.7 eV, 6.5 at 3.0 eV, 7.4 at 4.3 eV and 6.3 at 7.0 eV.", "Light of 589 nm lies above the direct gap, so the index there is the real part of a complex one, which we haven't tested and which can change fast with the wavelength. The mean index doesn't rise from 656 nm to 486, where it is 2.94 and 2.16, so it has no Abbe number.", "Sunlight (AM1.5G) offers 32.8 mA/cm² above the band gap of 1.40 eV, of which a film 500 nm thick on a mirror, with no reflection at its front, absorbs 24.6 by direct transitions. With only the radiative loss of a perfect absorber with that gap, a film's efficiency would be 24.9%. That is as uncertain as the absorption near the edge.", "The shift exceeds the gap that it corrects, so the strength of the absorption near the edge is uncertain. Where that absorption is strong, the index is uncertain too, even at long wavelengths. In a magnet one shift for all transitions is crude, and those within an ion's own shell, which colour many such crystals, are missing.", "HSE06 can hold up moments and open a false gap in a compound of a 4d or 5d metal that is really a metal, as many ruthenates and molybdates are.", "The remaining notes are on the crystal's structure and ground state.", "The ground state's band edges weren't searched for again with spin–orbit coupling, so its gap with that may be too wide.", "Without a U, the gap in r²SCAN of a compound with moments on an open d shell can be several times too narrow."]}, "run_times": {"this_property": ["HSE06 single point with band energies (36 atoms, 32 k-points, bands at 8 k-points, spin-polarised): 99 s on 32 vCPUs (AMD EPYC).", "r²SCAN single point with independent-particle optics (36 atoms, 128 k-points, 300 bands, k·p interpolation between the k-points, spin-polarised): 2.2 min on 16 vCPUs (AMD EPYC).", "r²SCAN single point with independent-particle optics (36 atoms, 128 k-points, 1 k-point for the optics, 81 empty bands, spin-polarised): 69 s on 16 vCPUs (AMD EPYC).", "Together these used 1.8 vCPU-hours."]}}